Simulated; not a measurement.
{"formula": "SrLa2PtO5", "space_group": "P4/mbm", "property": "relaxed structure and formation energy", "method": {"name": "r²SCAN", "program": "dft", "known_error": "On oxides and halides in our tests, it missed measured formation enthalpies by 0.07 eV per atom and volumes by 1% on average. Its competing phases and elements may have used any of our builds. Put on one zero, their energies agreed within 0.13 meV per atom in nine of ten, but about one magnetic run in fifty ended in another state."}, "notes": ["The values with spin–orbit coupling rest on a further run, with no atom moved. All the others leave it out.", "The hull is built from a list of measured and predicted phases of these elements, in the same method. Most of those were relaxed by a learned potential and then loosely by DFT, which in a few left the potential's cell as it was.", "In our tests the cohesive energies of 22 transition metals missed by 0.4 eV per atom on average, and a compound carries its elements' errors in proportion.", "A label such as O1 counts that element's sites, in the structure's order.", "The formation energy is relative to fcc Sr (ferromagnetic in r²SCAN, unlike the real metal; the moments lower that metal by about 8 meV per Sr atom), double hcp La, fcc Pt and O₂ molecules.", "Our list of phases has no other structure of this formula, so none was compared.", "In our tests on compounds of Rh, Ir, Pd, Pt or Au with oxygen or a halogen, the gap in r²SCAN was typically 30 to 50% narrower than HSE06's, which may itself be too wide.", "With spin–orbit coupling a gap in r²SCAN is usually too narrow, so it needn't be nearer the real one than the gap without."], "caution": "Some of these results are doubtful; see the notes after them.", "structure": {"cell": {"a": 6.852, "c": 5.877}, "sites": [["Sr", "2a", 0, 0, 0], ["La", "4h", 0.1739, 0.6739, 0.5], ["Pt", "2d", 0, 0.5, 0], ["O", "2b", 0, 0, 0.5], ["O", "8k", 0.3545, 0.8545, 0.242]], "relaxed_in": "r²SCAN", "before_relaxation": {"source": "a calculated one from the Alexandria database", "space_group": "P4/mbm", "cell": {"a": 6.888, "c": 5.927}, "sites": [["Sr", "2a", 0, 0, 0], ["La", "4h", 0.1753, 0.6753, 0.5], ["Pt", "2d", 0, 0.5, 0], ["O", "2b", 0, 0, 0.5], ["O", "8k", 0.3546, 0.8546, 0.2437]]}}, "values": {"formation_energy_eV_per_atom": -2.853, "energy_above_hull_meV_per_atom": 41, "cohesive_energy_eV_per_atom": 6.14, "band_gap_eV": 2.86, "gap_is_direct": false, "least_direct_gap_eV": 3.15, "density_g_per_cm3": 7.71, "volume_Å3_per_atom": 15.33, "magnetic_order": "none", "formation_energy_with_spin_orbit_eV_per_atom": -2.851, "band_gap_with_spin_orbit_eV": 2.71, "least_direct_gap_with_spin_orbit_eV": 2.93, "dimensions_of_bonding": 3, "is_polar": false, "nearest_neighbours_Å": {"Pt–O": 2.0, "La–O": 2.32, "Sr–O": 2.94}, "neighbours": {"Sr": "10 O (2 at 2.94 and 8 at 2.99 Å)", "La": "8 O (2 at 2.32, 2 at 2.53 and 4 at 2.67 Å)", "Pt": "4 O at 2.00 Å [PtO₄ square]", "O1": "4 La at 2.53 Å and 2 Sr at 2.94 Å", "O2": "1 Pt at 2.00 Å, 3 La (1 at 2.32 and 2 at 2.67 Å) and 2 Sr at 2.99 Å"}, "shortest_distances_of_other_pairs_Å": {"La–La": 3.37, "La–Pt": 3.39, "Sr–Pt": 3.43, "Sr–La": 3.88}, "lowest_mixture_of_other_formulas": [{"formula": "La4PtO7", "space_group": "P-1", "share_of_atoms": 0.667, "formation_energy_eV_per_atom": -3.201, "structure_is_by_analogy": true}, {"formula": "Sr4PtO6", "space_group": "R-3c", "share_of_atoms": 0.306, "formation_energy_eV_per_atom": -2.488, "structure_is_from": "the Materials Project"}, {"formula": "Pt", "share_of_atoms": 0.028}], "energy_above_that_mixture_meV_per_atom": 41}, "notes_on_the_results": {"notes": ["A learned potential took the relaxation's first steps, and DFT finished it. Its relaxation looked for no distortion of lower symmetry, except any that an order of spins or orbitals brings. A separate calculation of its harmonic phonons, in the same method, gave an imaginary mode. That may mean that the crystal would distort at 0 K. These values are for the structure as given.", "Through its 10 O, Sr shares faces with 8 La, edges with 4 Sr and 4 Pt, and corners with 2 Sr and 8 La. Through its 8 O, La shares faces with 4 Sr and 5 La, edges with 2 Pt, and corners with 4 Sr, 2 La and 2 Pt. Through its 4 O, Pt shares edges with 4 Sr and 4 La, and corners with 4 La.", "No moments survive from a start with parallel spins.", "The band gap is indirect, from Z to M. The least direct gap lies at a point near k = (0.22, 0.22, 0.5). Here k is in the reciprocal axes of the conventional cell."]}, "run_times": {"relaxation_and_ground_state": ["The learned potential PET-MAD, first guess at the structure, which DFT may not use (18 atoms): 14 s on 4 vCPUs (AMD EPYC).", "r²SCAN single point, 3 runs (18 atoms): from 10 s (24 k-points) to 21 s (128 k-points) on 4 vCPUs (AMD EPYC), summing to 45 s.", "r²SCAN relaxation (18 atoms, 36 k-points, 5 steps): 16 s on 4 vCPUs (AMD EPYC).", "r²SCAN single point with band energies (18 atoms, 36 k-points, bands at 43 k-points): 10 s on 16 vCPUs (AMD EPYC).", "r²SCAN single point with band energies, 2 runs (18 atoms, 36 k-points): 13 s (bands at 10 k-points) and 23 s (bands at 28 k-points) on 4 vCPUs (AMD EPYC).", "r²SCAN+SOC single point with band energies, 2 runs (18 atoms, 24 k-points): 13 s (bands at 11 k-points) and 16 s (with a search for the band edges over many further k-points) on 16 vCPUs (AMD EPYC).", "Together these used 18 vCPU-minutes."]}}